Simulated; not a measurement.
{"formula": "Sr6NiRu2O12", "space_group": "C2/m", "property": "lattice thermal conductivity", "of": {"temperature_K": 300}, "method": {"name": "the phonons' Boltzmann equation with three-phonon, four-phonon and isotope scattering but none by spins, and wave-like tunnelling between branches, on forces from r²SCAN+U", "program": "The DFT code, phono3py 4.13 and FourPhonon 1.3, with our own scripts for the force constants", "known_error": "In our test of r²SCAN near 300 K on 44 crystals that are bonded in three dimensions, it lay typically 13% above single crystals' measured values and 50% above polycrystals', and one in ten was off by a factor of 2. None of those was a metal or a magnet, or held hydrogen."}, "notes": ["The crystal is taken as perfectly ordered, and any mixing of its elements on one kind of site, as in a solid solution, would usually lower the conductivity, and greatly if their masses differ widely.", "The conductivity is a mean over directions, for the perfect lattice as it is at 0 K, whether or not that survives to this temperature.", "The force constants were fitted to the forces in 36 randomly displaced supercells, with Born charges found by perturbation theory with PBEsol+U, on the crystal as relaxed in that, with a U of 6.2 eV on Ni and 3.5 eV on Ru.", "The forces are those of the antiferromagnetic state that was calculated, at 0 K. Heat that the spins carry is left out, and so is their scattering of phonons. That scattering would lower the lattice's part, above all where the spins are disordered. In our test at 300 K, MnF₂, MnO and MnTe, and NiO and Fe₂O₃ with a U, came out at 0.7 to 1.4 times their measured conductivities, but Cr₂O₃ at 3.4 times.", "The strongest bonds set the cubic forces' share, which says little of a loosely held atom.", "The carriers' medians are weighted by the heat that each mode carries, and that of the free path needn't be the product of the other two. These medians follow whichever modes still carry the heat, so more scattering can raise them.", "Branches are counted from the lowest at each wavevector.", "The phonons' mesh has 294 wavevectors, and a listed mode's share of the heat is that of all its equivalent wavevectors together. The modes nearest Γ also stand for the longer waves that the mesh misses, so their shares, and those of the lowest frequencies, depend on the mesh.", "Tunnelling between branches is in the conductivity, and is left out of the shares of the heat and of the medians.", "This cell is nearly made up of copies of a smaller one, whose branches it folds together, so tunnelling's share isn't settled. In our test, on structures that a learned potential relaxed and with its forces, practically pure MgO, Si and AlN in cells of 16 to 64 atoms got 11 to 25% less conductivity than in their own cells, and up to 22% of it counted as tunnelling, against under 1%.", "An element's sites are numbered in the order in which the structure lists them.", "The heat capacity and the diffusivity too are the vibrations' alone.", "Wavevectors q are in the reciprocal axes of the conventional cell.", "The remaining notes are on the crystal's structure and ground state.", "r²SCAN+U can choose the wrong magnetic order, or give one to a crystal that really has none."], "caution": "The crystal's structure or ground state is in some doubt; see the notes after the results.", "structure": {"cell": {"a": 16.538, "b": 5.517, "c": 6.882, "beta": 113.59}, "sites": [["Sr", "4i", 0.112, 0, 0.7089], ["Sr", "4i", 0.2075, 0, 0.2907], ["Sr", "4i", 0.4516, 0, 0.7127], ["Ni", "2a", 0, 0, 0], ["Ru", "4i", 0.3339, 0, 0.0009], ["O", "4e", 0.25, 0.25, 0], ["O", "4i", 0.0561, 0, 0.3305], ["O", "4i", 0.2805, 0, 0.683], ["O", "4i", 0.3855, 0, 0.3162], ["O", "8j", 0.0859, 0.2581, 0.0001]], "relaxed_in": "r²SCAN+U (U = 2.4 eV on Ni)", "starting_structure": "a guess, made by putting other elements into another crystal's structure, and relaxing or resizing it with learned potentials"}, "values": {"conductivity_W_per_m_K": 3.5, "conductivity_by_axis_W_per_m_K": {"a": 3.3, "b": 3.7, "c": 3.5}, "isotopically_pure_conductivity_W_per_m_K": 3.5, "conductivity_in_100_nm_grains_W_per_m_K": 2.6, "conductivity_by_axis_within_one_100_nm_grain_W_per_m_K": {"a": 2.4, "b": 2.9, "c": 2.4}, "frequency_below_which_heat_is_carried_in_100_nm_grains_cm-1": {"50%": 69, "90%": 288}, "percent_of_heat_by_the_lowest_three_branches_in_100_nm_grains": 62, "lattice_thermal_diffusivity_mm2_per_s": 1.4, "isochoric_heat_capacity_MJ_per_m3_K": 2.49, "heat_carriers": {"median_free_path_nm": 32, "median_speed_km_per_s": 3.2, "median_lifetime_ps": 9.0, "percent_of_heat_capacity_that_carries_half_the_heat": 0.5}, "frequency_below_which_heat_is_carried_cm-1": {"50%": 57, "90%": 208}, "percent_of_heat_by_frequency_cm-1": {"0 to 50": 44, "50 to 100": 32, "100 to 150": 8, "150 to 200": 5, "200 to 250": 3, "250 to 300": 1, "300 to 350": 1, "350 to 400": 1, "over 400": 5}, "percent_of_heat_by_branch": {"1": 22, "2": 30, "3": 20, "4": 1, "5": 2, "6": 1, "7 to 63": 23}, "modes_that_carry_the_most_heat": [{"branch": 3, "at": "q = (1/3, 0, −1/7)", "equivalent_wavevectors": 2, "frequency_cm-1": 50, "speed_km_per_s": 5.9, "lifetime_ps": 20, "percent_of_heat": 3.8}, {"branch": 3, "at": "q = (1/3, 0, 0)", "equivalent_wavevectors": 2, "frequency_cm-1": 44, "speed_km_per_s": 5.9, "lifetime_ps": 20, "percent_of_heat": 3.5}, {"branch": 2, "at": "q = (0, 0, 1/7)", "equivalent_wavevectors": 2, "frequency_cm-1": 26, "speed_km_per_s": 3.4, "lifetime_ps": 59, "percent_of_heat": 3.5}, {"branch": 3, "at": "q = (0, 0, 1/7)", "equivalent_wavevectors": 2, "frequency_cm-1": 48, "speed_km_per_s": 6.2, "lifetime_ps": 15, "percent_of_heat": 3.1}, {"branch": 1, "at": "q = (0, 0, 1/7)", "equivalent_wavevectors": 2, "frequency_cm-1": 25, "speed_km_per_s": 3.3, "lifetime_ps": 52, "percent_of_heat": 3.0}, {"branch": 1, "at": "q = (0, 1/7, 0)", "equivalent_wavevectors": 2, "frequency_cm-1": 29, "speed_km_per_s": 3.3, "lifetime_ps": 38, "percent_of_heat": 2.9}, {"branch": 2, "at": "q = (1/3, 0, 0)", "equivalent_wavevectors": 2, "frequency_cm-1": 27, "speed_km_per_s": 3.5, "lifetime_ps": 36, "percent_of_heat": 2.3}, {"branch": 2, "at": "q = (0, 1/7, 0)", "equivalent_wavevectors": 2, "frequency_cm-1": 32, "speed_km_per_s": 3.6, "lifetime_ps": 26, "percent_of_heat": 2.3}], "heat_capacity_weighted_anharmonic_linewidth_percent_of_frequency": 2.8, "cubic_forces_at_classical_thermal_displacements_percent_of_harmonic": 15, "four_phonon_percent_of_heat_carrying_phonons_scattering": 15, "tunnelling_percent_of_conductivity": null}, "ground_state": {"method": "r²SCAN+U", "program": "dft", "energy_above_hull_meV_per_atom": 0, "magnetic_order": "antiferromagnetic"}, "notes_on_the_results": {"notes": ["The conductivity would be 20% higher without four-phonon scattering, and unchanged in the relaxation-time approximation.", "Our own correction for the longest sound waves, which phono3py's mesh samples poorly, gives 16% of the conductivity.", "The grains' walls are taken to scatter every phonon. The conductivity in grains includes 0.46 W/(m K) of tunnelling, which was calculated again with the walls' scattering added to the modes' widths. The values by axis within one grain include tunnelling.", "Tunnelling isn't calculated again for the mean values without four-phonon scattering and with one isotope of each element, but is held at 0.46 W/(m K).", "By the fitted force constants, the lowest optical mode at Γ is 83 cm⁻¹, with 58% of its kinetic energy on Sr (29% on Sr2 and 27% on Sr1) and 33% on O; and the lowest mode of the waves that double the cell, at q = (1, 0, 1/2), is 64 cm⁻¹, with 53% of its kinetic energy on Sr (41% on Sr1), 33% on O (15% on O4 and 12% on O1) and 14% on Ru. A mode can be low because its atoms are heavy, so these shares needn't show which atom is held most loosely.", "A separate calculation of its harmonic spectrum, by frozen waves, found no imaginary mode at its own wavevectors.", "The remaining notes are on the crystal's structure and ground state.", "The crystal has moments on Ru, which has no U, and in our tests on such compounds the gap in r²SCAN+U was typically a third of HSE06's.", "The ground state leaves out spin–orbit coupling, which is strong on Ru, and can change or remove the moments, and with them the order and any gap."]}, "run_times": {"this_property": ["Drawing of randomly displaced supercells: 4 s on 4 vCPUs (Intel Xeon).", "r²SCAN+U single point, 40 runs (spin-polarised): from 37 s (126 atoms, 4 k-points) to 10 min (210 atoms, 4 k-points) on 16 vCPUs, summing to 2.1 h.", "PBEsol+U single point, 2 runs (42 atoms, spin-polarised): 19 s (80 k-points) and 20 s (24 k-points) on 16 vCPUs.", "PBEsol+U relaxation (42 atoms, 24 k-points, spin-polarised, 6 steps): 48 s on 16 vCPUs (Intel Xeon).", "PBEsol+U single point with band energies, 2 runs (42 atoms, 80 k-points, spin-polarised): 40 s (bands at 62 k-points) and 91 s (bands at 37 k-points) on 16 vCPUs.", "PBEsol+U DFPT permittivity and Born charges with their ground state (42 atoms, 36 k-points, further k-points of its own for the field's response, spin-polarised): 1.9 min on 16 vCPUs (AMD EPYC).", "phono3py and FourPhonon, phonon Boltzmann transport with three-phonon scattering and randomly sampled four-phonon processes, after a fit of force constants to given forces (21 atoms, 294 three-phonon q-points): 7.0 min on 16 vCPUs (AMD EPYC).", "Together these used 37 vCPU-hours."]}}